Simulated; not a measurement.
{"formula": "Sc5Pt2Au", "space_group": "Pbam", "property": "Mössbauer parameters", "of": {"nucleus": "197Au"}, "method": {"name": "r²SCAN", "program": "dft", "known_error": "Those of linear gold(I) were 11 to 38% too small, and those of square-planar gold(III) up to 1.9 mm/s off, most of all where the measured one is near zero."}, "notes": ["Spin–orbit coupling is left out, which can move the gradients at and beside Pt and Au. In our tests it moved some heavy elements' by next to nothing, and Bi's in Bi₂Se₃ by over half.", "The line was fitted to shifts from −1.47 to +2.45 mm/s, so one outside that range may be further off."], "structure": {"cell": {"a": 6.268, "b": 11.231, "c": 4.58}, "sites": [["Sc", "2a", 0, 0, 0], ["Sc", "4g", 0.1687, 0.2789, 0], ["Sc", "4h", 0.1718, 0.6061, 0.5], ["Pt", "4h", 0.0763, 0.8468, 0.5], ["Au", "2c", 0, 0.5, 0]], "relaxed_in": "r²SCAN", "starting_structure": "a calculated one from the Alexandria database"}, "values": {"sites": {"Au": {"isomer_shift_mm_per_s": null, "quadrupole_splitting_mm_per_s": -2.25, "Vzz_1e21_V_per_m2": -20.5, "asymmetry": 0.43, "Vzz_axis": "at 73° to its shortest bond (to Sc)"}}}, "ground_state": {"method": "r²SCAN", "program": "dft", "energy_above_hull_meV_per_atom": 97, "magnetic_order": "none"}, "notes_on_the_results": {"notes": ["The parameters are for atoms at rest. Velocities are for the γ ray of 77.3 keV. The splitting has the sign of eQVzz, for the ground level's tabulated quadrupole moment Q of +547 mb (Stone, IAEA, INDC(NDS)-0833, 2021).", "At Au the isomer shift comes out as +7.69 mm/s.", "By Löwdin's projections in the DFT code, Au's d orbitals hold 9.53 electrons, and dxy + dx²−y² − (dxz + dyz)/2 − dz² is +0.01, with z along the axis of Vzz. These counts move charge from anions to cations, so they compare only between sites with like neighbours, and to about 0.03 electron. A positive imbalance makes Vzz more positive, but uneven p orbitals, which aren't counted, often outweigh it.", "The isomer shift is against a source in Pt, from the density at the nucleus by a straight line that is fitted to the measured shifts of 12 sites. It misses those by nearly a fifth of their range, so the shift isn't given as a value."]}, "run_times": {"this_property": ["r²SCAN single point with electric field gradients (16 atoms, 560 k-points): 2.9 min on 4 vCPUs (Intel Xeon).", "r²SCAN single point with electric field gradients on a coarser k-mesh as a check (16 atoms, 288 k-points): 49 s on 4 vCPUs (Intel Xeon).", "r²SCAN single point (16 atoms, 288 k-points): 42 s on 16 vCPUs (Intel Xeon).", "Together these used 26 vCPU-minutes."]}}